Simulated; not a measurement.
{"material": "amorphous SiO₂/largely crystalline HfO₂ with an oxide layer of 50% Dy and 50% Lu", "family": "dipole layers between amorphous silica and largely crystalline hafnia", "design": {"dopant": "Lu", "codopant": "Dy", "share": 50}, "added_cations_1e14_per_cm2": {"Dy": 3.63, "Lu": 3.63}, "method": "Learned potentials made this structure. NEP89 quenched the two films, and PET-MAD relaxed them, and then, with every mass set to 25 u, melted the middle of the stack at 5000 K, held it at 3200 K for 4.5 ps, cooled it to 1400 K in 9 ps and then to 100 K, and relaxed it. r²SCAN in our DFT code at 500 eV (PAW, Γ point, dipole correction) then relaxed it for up to 12 steps, towards 0.12 eV/Å. Atoms tagged 0 stayed where the potentials put them, and those tagged 2 moved as one body. The undoped stacks' and crystalline oxides' values were calculated beforehand in our DFT code, with the same PAW files. A threshold shift is the vacuum step of a blank, which is the same stack with a layer of HfO₂, less this stack's. The learned potential is poor for open 4f shells, so it melted Y in place of Dy, and only the DFT relaxation tells the two apart. There Dy is trivalent, with its 4f electrons held in the core, so their levels are left out of the gap.", "check_against_measurements": "This method missed its check: for six elements, differences between mean shifts were 0.32 V off, where 0.25 was allowed and predicting no change gives 0.44. That supports a large change's direction, and not its size. The other quantities are unchecked. Measured with Dy alone, in other stacks: about −0.25 V from a 1 nm cap, of which an unknown share reached the interface (Van Elshocht et al., Journal of Vacuum Science and Technology B 27, 209, 2009). No measured shift was compared for Lu.", "limits": "There is no silicon channel, gate metal or fixed charge, and the layer was put at the interface by hand. The potentials have no explicit long-range electrostatics. PET-MAD's energies favour large dipoles more than r²SCAN's do, so it probably exaggerates differences between layers. The slab's free faces can set its gap. The melt's height is fixed by an assumed volume for each oxide, which the added thickness mostly repeats.", "note": "This is one small glass. Its step scatters from glass to glass by 0.6 to 1.2 V, depending on the layer, so only the mean of many is a prediction. A state's shares are as our DFT code divides it among the atoms, and another division would give other shares.", "caution": "Some of these results are doubtful; see the notes after them.", "zero_of_the_shifts": "The blank only adds HfO₂ to HfO₂, which should shift nothing, yet its vacuum step lies 0.26 ± 0.05 V from that of the stack with no layer, for an unknown cause. So the zero of these shifts is unsure by about that much, and those from the blank were mostly more negative than the measured ones.", "threshold_shift_of_all_cells_V": {"mean": -0.386, "standard_error": 0.072, "cells": 128, "mean_from_the_stack_with_no_layer": -0.121}, "r2SCAN": {"vacuum_step_hafnia_less_silica_eV": -0.625, "slab_gap_eV": 3.914, "highest_filled_state_shares": {"O": 0.95, "Si": 0.0, "Hf": 0.05, "Dy": 0.0, "Lu": 0.0}, "lowest_empty_state_shares": {"O": 0.47, "Si": 0.0, "Hf": 0.53, "Dy": 0.0, "Lu": 0.0}, "threshold_shift_V": -1.077, "largest_force_left_eV_per_angstrom": 0.055, "dopants": {"Dy": {"effective_coordination_number": 5.08, "oxygen_bond_angstrom": 2.241, "share_of_its_oxygens_on_Si": 0.5, "share_of_its_oxygens_on_Hf": 0.5}, "Lu": {"effective_coordination_number": 5.37, "oxygen_bond_angstrom": 2.19, "share_of_its_oxygens_on_Si": 0.75, "share_of_its_oxygens_on_Hf": 0.25}}, "Si_O_Si_bridges": 39, "oxygens_on_one_Si": 18, "O_O_bonds": 0}, "structure_from_the_learned_potentials": {"cell_angstrom": [10.5, 10.5, 29.0], "elements": "O O O O O Si Si Si Si O Si Si O O O O O O O O Si Si O O Si Si O O O O Si O O Si Si O O Si O O Si Si Si Si O Si O O O O O O Si Si O O O Si O O O O O Si O O O O O Si O O Hf O Hf Hf Hf Hf O O O O O O O O O O O Hf O O O O O O O O O O O O O O Hf Hf Hf O O O O O Hf Hf Hf O O O O O Hf Hf Hf Hf Hf Hf O Hf O Hf Hf O O O O O Hf Hf O O Hf O O O Dy O Dy Lu Dy O O O Lu Lu O O O Dy O Lu O O O O", "tags": "01101001111001001110010101100011110000111111101110000111000000000011100122111121112121122122212112121221121221212121121212212222112211112122211211111111111111111111", "positions_angstrom": [[1.5, 6.109, 8.768], [3.852, 1.837, 11.786], [8.592, 8.3, 11.476], [9.453, 1.032, 5.441], [0.36, 8.078, 10.162], [4.208, 8.184, 6.446], [9.647, 2.476, 6.236], [3.159, 3.677, 15.924], [10.223, 8.418, 11.642], [6.088, 0.773, 10.902], [6.841, 4.154, 9.673], [3.072, 6.487, 8.634], [7.533, 4.379, 8.137], [1.241, 4.978, 12.1], [8.498, 3.562, 5.822], [2.8, 2.696, 7.76], [2.081, 1.293, 9.949], [8.014, 3.359, 10.456], [8.708, 1.514, 12.347], [9.347, 2.106, 7.799], [7.524, 4.675, 6.551], [10.272, 4.761, 11.413], [7.769, 8.031, 7.88], [3.719, 6.522, 10.11], [6.704, 9.218, 7.91], [0.122, 6.808, 9.158], [0.508, 8.646, 17.984], [3.265, 4.152, 5.676], [8.193, 6.123, 6.166], [9.105, 8.671, 5.64], [4.832, 5.904, 11.131], [8.416, 9.48, 13.886], [9.05, 0.85, 9.974], [5.63, 2.084, 14.632], [9.963, 10.041, 5.952], [0.976, 9.902, 5.433], [5.645, 8.907, 6.724], [2.952, 1.328, 8.625], [5.615, 3.129, 10.154], [5.9, 9.427, 13.034], [4.574, 8.729, 12.446], [5.103, 10.319, 9.991], [9.064, 2.232, 10.938], [8.077, 2.342, 16.29], [9.885, 5.667, 10.074], [2.338, 2.895, 6.203], [10.388, 3.149, 11.02], [4.106, 9.547, 11.008], [5.088, 7.206, 12.12], [3.351, 7.867, 7.799], [0.69, 3.065, 6.071], [9.98, 10.101, 7.574], [4.397, 5.188, 6.314], [5.376, 2.203, 11.497], [6.012, 9.148, 9.377], [3.156, 9.019, 13.169], [5.934, 4.643, 6.111], [2.359, 10.478, 6.048], [3.961, 5.355, 7.882], [3.424, 9.337, 5.626], [2.252, 0.192, 7.68], [2.692, 1.472, 5.453], [4.458, 0.77, 8.888], [8.807, 7.499, 6.773], [10.143, 7.243, 7.636], [4.354, 6.725, 5.699], [0.211, 9.916, 12.076], [9.24, 5.116, 12.614], [6.267, 5.558, 10.31], [9.003, 0.622, 8.356], [7.481, 0.161, 7.926], [2.103, 2.906, 16.88], [4.146, 5.241, 23.138], [5.296, 3.49, 23.563], [10.151, 6.973, 16.838], [3.007, 1.811, 19.414], [9.937, 8.367, 19.778], [5.901, 8.855, 19.454], [0.046, 3.5, 23.567], [1.691, 0.004, 19.926], [1.292, 7.194, 15.624], [4.298, 7.733, 18.611], [2.854, 3.498, 23.514], [9.145, 6.818, 18.814], [5.616, 5.241, 21.749], [8.782, 8.741, 16.535], [6.574, 5.218, 17.924], [5.615, 8.743, 21.747], [0.042, 10.499, 23.562], [4.588, 10.335, 17.116], [8.1, 10.497, 23.512], [8.142, 8.747, 21.555], [5.617, 1.744, 21.744], [6.803, 2.918, 15.4], [2.851, 10.495, 23.51], [9.963, 1.528, 18.125], [4.114, 2.713, 14.858], [2.895, 1.75, 21.555], [1.482, 3.034, 19.611], [2.893, 8.748, 21.55], [9.238, 3.708, 19.241], [5.293, 10.494, 23.56], [5.291, 6.992, 23.562], [0.602, 10.32, 15.504], [7.119, 9.316, 15.429], [1.481, 10.5, 22.037], [0.337, 3.434, 17.897], [8.144, 5.246, 21.557], [0.042, 6.996, 23.563], [1.305, 7.429, 19.963], [8.099, 7.0, 23.513], [6.775, 7.079, 19.962], [6.734, 3.494, 22.037], [8.35, 1.646, 19.441], [1.484, 3.5, 22.039], [2.664, 9.889, 17.301], [6.862, 3.421, 19.906], [8.146, 1.749, 21.556], [9.345, 6.254, 15.168], [8.103, 3.497, 23.514], [7.926, 5.252, 19.42], [4.144, 8.743, 23.135], [9.394, 8.746, 23.14], [5.518, 3.423, 18.24], [6.73, 6.993, 22.038], [9.397, 5.246, 23.141], [2.85, 6.998, 23.506], [4.149, 1.743, 23.138], [7.273, 2.126, 17.745], [9.967, 10.26, 17.149], [6.732, 10.495, 22.037], [0.365, 8.748, 21.75], [6.831, 0.123, 19.97], [9.358, 3.286, 16.284], [0.053, 7.463, 12.896], [4.232, 3.317, 19.662], [9.398, 1.749, 23.142], [2.564, 8.846, 19.132], [0.367, 1.752, 21.751], [2.895, 5.243, 21.553], [1.479, 6.997, 22.034], [4.271, 10.192, 19.281], [0.45, 5.324, 17.46], [0.365, 5.248, 21.748], [8.257, 6.964, 13.445], [1.428, 1.613, 13.185], [5.247, 6.749, 16.767], [7.648, 10.108, 12.008], [2.69, 3.45, 12.796], [9.15, 10.061, 19.199], [4.434, 8.659, 15.832], [8.515, 0.82, 15.801], [2.209, 0.288, 11.745], [10.123, 0.699, 13.857], [5.668, 0.578, 15.317], [4.341, 4.661, 11.997], [6.333, 9.266, 17.516], [2.33, 8.967, 15.236], [6.013, 2.249, 13.026], [0.639, 5.78, 14.112], [4.416, 1.777, 17.643], [6.755, 7.398, 15.141], [2.329, 4.49, 14.764], [4.274, 4.569, 16.755]]}, "structure_after_r2SCAN": {"cell_angstrom": [10.5, 10.5, 29.0], "elements": "O O O O O Si Si Si Si O Si Si O O O O O O O O Si Si O O Si Si O O O O Si O O Si Si O O Si O O Si Si Si Si O Si O O O O O O Si Si O O O Si O O O O O Si O O O O O Si O O Hf O Hf Hf Hf Hf O O O O O O O O O O O Hf O O O O O O O O O O O O O O Hf Hf Hf O O O O O Hf Hf Hf O O O O O Hf Hf Hf Hf Hf Hf O Hf O Hf Hf O O O O O Hf Hf O O Hf O O O Dy O Dy Lu Dy O O O Lu Lu O O O Dy O Lu O O O O", "tags": "01101001111001001110010101100011110000111111101110000111000000000011100122111121112121122122212112121221121221212121121212212222112211112122211211111111111111111111", "positions_angstrom": [[1.5, 6.109, 8.768], [3.957, 1.96, 11.767], [8.706, 8.453, 11.389], [9.453, 1.032, 5.441], [0.459, 8.188, 10.064], [4.208, 8.184, 6.446], [9.647, 2.476, 6.236], [3.52, 4.058, 15.851], [10.342, 8.538, 11.549], [6.161, 0.918, 10.825], [6.841, 4.246, 9.638], [3.072, 6.487, 8.634], [7.533, 4.379, 8.137], [1.277, 5.062, 12.151], [8.498, 3.562, 5.822], [2.8, 2.696, 7.76], [2.093, 1.342, 9.944], [7.972, 3.439, 10.458], [8.793, 1.688, 12.291], [9.347, 2.106, 7.799], [7.524, 4.675, 6.551], [10.309, 4.884, 11.453], [7.769, 8.031, 7.88], [3.746, 6.602, 10.093], [6.704, 9.218, 7.91], [0.153, 6.87, 9.154], [0.829, 9.273, 17.746], [3.265, 4.152, 5.676], [8.193, 6.123, 6.166], [9.105, 8.671, 5.64], [4.899, 6.027, 11.089], [8.578, 9.776, 13.767], [9.052, 0.928, 9.965], [5.964, 2.551, 14.425], [9.963, 10.041, 5.952], [0.976, 9.902, 5.433], [5.645, 8.907, 6.724], [2.952, 1.328, 8.625], [5.583, 3.242, 9.992], [6.071, 9.544, 12.951], [4.72, 8.854, 12.414], [5.191, 10.4, 9.98], [9.102, 2.376, 10.873], [8.476, 2.976, 15.989], [9.898, 5.803, 10.127], [2.338, 2.895, 6.203], [10.407, 3.31, 10.915], [4.206, 9.641, 10.999], [5.171, 7.32, 12.083], [3.351, 7.867, 7.799], [0.69, 3.065, 6.071], [9.98, 10.101, 7.574], [4.397, 5.188, 6.314], [5.442, 2.372, 11.38], [6.061, 9.185, 9.394], [3.332, 9.19, 13.164], [5.934, 4.643, 6.111], [2.359, 10.478, 6.048], [3.961, 5.355, 7.882], [3.424, 9.337, 5.626], [2.252, 0.192, 7.68], [2.692, 1.472, 5.453], [4.458, 0.77, 8.888], [8.807, 7.499, 6.773], [10.143, 7.243, 7.636], [4.354, 6.725, 5.699], [0.348, 10.026, 11.986], [9.261, 5.199, 12.646], [6.309, 5.674, 10.245], [9.003, 0.622, 8.356], [7.481, 0.161, 7.926], [2.56, 3.329, 16.97], [4.567, 5.95, 22.896], [5.717, 4.199, 23.321], [10.44, 7.596, 16.64], [3.314, 2.546, 19.085], [10.333, 9.02, 19.563], [6.304, 9.545, 19.233], [0.467, 4.209, 23.325], [2.096, 0.728, 19.676], [1.554, 7.655, 15.379], [4.679, 8.392, 18.444], [3.275, 4.207, 23.272], [9.582, 7.417, 18.639], [6.037, 5.95, 21.507], [9.017, 9.275, 16.358], [6.912, 5.858, 17.721], [6.036, 9.452, 21.504], [0.463, 11.208, 23.32], [4.972, 10.96, 16.913], [8.521, 11.206, 23.27], [8.563, 9.456, 21.313], [6.038, 2.454, 21.502], [7.156, 3.451, 15.087], [3.272, 11.204, 23.267], [10.318, 2.164, 17.879], [4.432, 3.131, 14.737], [3.316, 2.459, 21.312], [1.834, 3.8, 19.463], [3.314, 9.458, 21.308], [9.611, 4.382, 19.021], [5.714, 11.203, 23.317], [5.712, 7.701, 23.32], [0.873, 10.693, 15.362], [7.219, 9.607, 15.235], [1.902, 11.209, 21.794], [0.661, 4.073, 17.741], [8.565, 5.955, 21.315], [0.463, 7.705, 23.321], [1.717, 8.113, 19.73], [8.52, 7.709, 23.27], [7.198, 7.768, 19.715], [7.156, 4.203, 21.795], [8.725, 2.305, 19.207], [1.905, 4.209, 21.796], [3.059, 10.517, 17.117], [7.26, 4.079, 19.664], [8.567, 2.458, 21.314], [9.527, 6.744, 15.112], [8.524, 4.206, 23.272], [8.283, 5.935, 19.205], [4.565, 9.452, 22.893], [9.815, 9.456, 22.898], [5.944, 4.026, 18.02], [7.151, 7.702, 21.796], [9.818, 5.955, 22.899], [3.271, 7.708, 23.263], [4.57, 2.452, 22.896], [7.702, 2.792, 17.468], [10.173, 10.841, 16.937], [7.153, 11.204, 21.795], [0.786, 9.458, 21.508], [7.227, 0.84, 19.723], [9.742, 3.947, 15.998], [0.14, 7.528, 12.754], [4.609, 3.966, 19.388], [9.819, 2.458, 22.899], [2.977, 9.541, 18.964], [0.788, 2.461, 21.509], [3.316, 5.952, 21.31], [1.9, 7.706, 21.792], [4.689, 10.857, 19.057], [0.802, 5.898, 17.137], [0.786, 5.957, 21.506], [8.384, 7.12, 13.354], [1.575, 1.79, 13.095], [5.46, 7.207, 16.67], [7.792, 10.277, 11.877], [2.805, 3.61, 12.797], [9.503, 10.69, 18.975], [4.868, 9.219, 15.674], [8.933, 1.458, 15.533], [2.35, 0.394, 11.743], [10.248, 0.895, 13.721], [6.032, 1.055, 15.082], [4.446, 4.774, 11.946], [6.72, 9.937, 17.32], [2.629, 9.427, 15.207], [6.202, 2.615, 12.807], [0.78, 5.98, 14.176], [4.884, 2.407, 17.367], [6.937, 7.675, 15.059], [2.518, 4.723, 14.748], [4.598, 5.085, 16.551]]}, "notes_on_the_results": {"known_limit": "Where our DFT code holds a lanthanide's 4f shell in the core, it uses pslibrary's PAW files with an added f projector. That projector was set by agreement with VASP, so a repeat in VASP isn't wholly independent. "}, "run_times": ["melt and quench of 2 cells with the learned potential PET-MAD, 64 runs (164 atoms): 3,044 to 5,144 s each on 4 vCPUs (AMD EPYC).", "r²SCAN relaxation in our DFT code, 128 runs (164 atoms): 127 to 1,263 s each on 16 vCPUs (AMD EPYC, Intel Xeon).", "HSE06 single point in our DFT code, 4 runs (164 atoms): 567 to 900 s each on 16 vCPUs (AMD EPYC)."]}